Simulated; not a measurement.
{"formula": "V6O5F19", "space_group": "P1", "property": "electric field gradients and quadrupole couplings", "method": {"name": "r²SCAN+U+rVV10 (U = 1 eV on V)", "program": "dft", "known_error": "In our tests on 74 crystals, none a known magnet or with a U, 83 quadrupole couplings lay typically 10% from the measured ones, but small ones can be far off, and in four salts with nearly degenerate d orbitals Fe's Mössbauer splittings were mostly 1.6 to 3 times too large."}, "notes": ["The gradients are for atoms at rest. Vzz is the tensor's principal value of largest size. A coupling is the size of eQVzz/h, for the isotope's tabulated quadrupole moment Q (Stone, IAEA, INDC(NDS)-0833, 2021). A site's number counts its element's sites in the structure's order.", "The gradients are those of the magnetic state, whose order, uneven filling of the orbitals or slight distortion can give a site a gradient or an asymmetry that the structure's symmetry forbids. Where it makes a site's atoms differ, the largest is given. An NQR line leaves out the hyperfine field of that order, which would split it.", "The remaining notes are on the crystal's structure and ground state.", "In our tests on five chlorides and bromides, the gap in r²SCAN with a U was up to 1.5 eV too narrow. We have tested no fluoride, whose gap may be several eV too narrow.", "r²SCAN+U+rVV10 can choose the wrong magnetic order, or give one to a crystal that really has none.", "A U can give moments to a compound with one d electron that really has none, as it does the metal SrVO₃, and VO₂, whose ions really pair."], "caution": "Some of these results are doubtful; see the notes after them.", "values": {"sites": {"V1": {"Vzz_1e21_V_per_m2": 8.62, "asymmetry": 0.94, "Vzz_axis": "at 90° to its shortest bond (to O)", "isotope": "51V", "quadrupole_coupling_size_MHz": 10.8, "highest_NQR_line_MHz": 2.1}, "V2": {"Vzz_1e21_V_per_m2": -7.62, "asymmetry": 0.97, "isotope": "51V", "quadrupole_coupling_size_MHz": 9.58, "highest_NQR_line_MHz": 1.84}, "V3": {"Vzz_1e21_V_per_m2": 10.7, "asymmetry": 0.63, "Vzz_axis": "at 89° to its shortest bond (to O)", "isotope": "51V", "quadrupole_coupling_size_MHz": 13.4, "highest_NQR_line_MHz": 2.76}, "V4": {"Vzz_1e21_V_per_m2": 3.46, "asymmetry": 0.62, "Vzz_axis": "towards a neighbouring F", "isotope": "51V", "quadrupole_coupling_size_MHz": 4.36, "highest_NQR_line_MHz": 0.896}, "V5": {"Vzz_1e21_V_per_m2": -7.13, "asymmetry": 0.81, "Vzz_axis": "at 90° to its shortest bond (to O)", "isotope": "51V", "quadrupole_coupling_size_MHz": 8.97, "highest_NQR_line_MHz": 1.79}, "V6": {"Vzz_1e21_V_per_m2": 10.7, "asymmetry": 0.63, "Vzz_axis": "at 89° to its shortest bond (to O)", "isotope": "51V", "quadrupole_coupling_size_MHz": 13.5, "highest_NQR_line_MHz": 2.76}, "O1": {"Vzz_1e21_V_per_m2": 3.69, "asymmetry": 0.93, "isotope": "17O", "quadrupole_coupling_size_MHz": 2.28, "highest_NQR_line_MHz": 0.611}, "O2": {"Vzz_1e21_V_per_m2": -4.16, "asymmetry": 0.21, "isotope": "17O", "quadrupole_coupling_size_MHz": 2.57, "highest_NQR_line_MHz": 0.766}, "O3": {"Vzz_1e21_V_per_m2": -3.85, "asymmetry": 0.47, "isotope": "17O", "quadrupole_coupling_size_MHz": 2.38, "highest_NQR_line_MHz": 0.688}, "O4": {"Vzz_1e21_V_per_m2": 3.69, "asymmetry": 0.93, "isotope": "17O", "quadrupole_coupling_size_MHz": 2.28, "highest_NQR_line_MHz": 0.611}, "O5": {"Vzz_1e21_V_per_m2": -4.11, "asymmetry": 0.2, "isotope": "17O", "quadrupole_coupling_size_MHz": 2.54, "highest_NQR_line_MHz": 0.756}, "F1": {"Vzz_1e21_V_per_m2": 8.91, "asymmetry": 0.44}, "F2": {"Vzz_1e21_V_per_m2": 7.74, "asymmetry": 0.72}, "F3": {"Vzz_1e21_V_per_m2": 7.45, "asymmetry": 0.9}, "F4": {"Vzz_1e21_V_per_m2": 10.3, "asymmetry": 0.07}, "F5": {"Vzz_1e21_V_per_m2": 14.6, "asymmetry": 0.14}, "F6": {"Vzz_1e21_V_per_m2": 14.6, "asymmetry": 0.04}, "F7": {"Vzz_1e21_V_per_m2": 7.45, "asymmetry": 0.9}, "F8": {"Vzz_1e21_V_per_m2": 5.39, "asymmetry": 0.46}, "F9": {"Vzz_1e21_V_per_m2": 8.56, "asymmetry": 0.38}, "F10": {"Vzz_1e21_V_per_m2": 5.44, "asymmetry": 0.45}, "F11": {"Vzz_1e21_V_per_m2": 8.56, "asymmetry": 0.39}, "F12": {"Vzz_1e21_V_per_m2": 7.47, "asymmetry": 0.9}, "F13": {"Vzz_1e21_V_per_m2": 14.5, "asymmetry": 0.13}, "F14": {"Vzz_1e21_V_per_m2": 11.2, "asymmetry": 0.1}, "F15": {"Vzz_1e21_V_per_m2": 14.5, "asymmetry": 0.03}, "F16": {"Vzz_1e21_V_per_m2": 11.5, "asymmetry": 0.38}, "F17": {"Vzz_1e21_V_per_m2": 7.45, "asymmetry": 0.9}, "F18": {"Vzz_1e21_V_per_m2": 8.86, "asymmetry": 0.44}, "F19": {"Vzz_1e21_V_per_m2": 7.73, "asymmetry": 0.72}}}, "structure": {"cell": {"a": 5.506, "b": 5.506, "c": 12.141, "alpha": 76.95, "beta": 89.47, "gamma": 87.35}, "sites": [["V", "1a", 0, 0, 0], ["V", "1a", 0.0166, 0.2584, 0.3338], ["V", "1a", 0.3981, 0.0502, 0.6669], ["V", "1a", 0.4716, 0.4715, -0.0002], ["V", "1a", 0.5243, 0.8125, 0.3336], ["V", "1a", 0.898, 0.55, 0.6671], ["O", "1a", 0.1981, 0.8573, 0.6666], ["O", "1a", 0.1984, 0.2002, 1.0004], ["O", "1a", 0.2265, 0.0462, 0.3336], ["O", "1a", 0.6981, 0.3568, 0.6672], ["O", "1a", 0.7251, 1.012, 0.3335], ["F", "1a", -0.0675, 0.2028, 0.4754], ["F", "1a", -0.0551, 0.8704, 0.1416], ["F", "1a", -0.0593, 0.5458, 0.8095], ["F", "1a", 0.1845, 0.5196, 0.3339], ["F", "1a", 0.181, 0.3425, 0.6692], ["F", "1a", 0.2075, 0.7186, 0.9985], ["F", "1a", 0.4458, 0.0389, 0.8096], ["F", "1a", 0.4346, 0.3705, 0.1444], ["F", "1a", 0.441, 0.7102, 0.4745], ["F", "1a", 0.4375, 0.5093, 0.8552], ["F", "1a", 0.4404, 0.8491, 0.1928], ["F", "1a", 0.4394, 0.189, 0.5246], ["F", "1a", 0.6811, 0.8448, 0.6648], ["F", "1a", 0.6963, 0.5318, 0.3339], ["F", "1a", 0.7152, 0.2059, 0.0013], ["F", "1a", 0.6958, 0.6952, -0.0004], ["F", "1a", 0.9459, 0.6808, 0.5245], ["F", "1a", 0.9311, 0.3447, 0.1923], ["F", "1a", 0.9422, 0.0181, 0.8579]], "relaxed_in": "r²SCAN+U+rVV10 (U = 1 eV on V)", "starting_structure": "a calculated one from the Materials Project"}, "ground_state": {"method": "r²SCAN+U+rVV10", "program": "dft", "energy_above_hull_meV_per_atom": 19, "magnetic_order": "antiferromagnetic"}, "notes_on_the_results": {"notes": ["By Löwdin's projections, V1's d orbitals hold 3.01 electrons, and dxy + dx²−y² − (dxz + dyz)/2 − dz² is +0.28, with z along the axis of Vzz; V3's d orbitals hold 3.04 electrons, and dxy + dx²−y² − (dxz + dyz)/2 − dz² is +0.32, with z along the axis of Vzz; V6's d orbitals hold 3.04 electrons, and dxy + dx²−y² − (dxz + dyz)/2 − dz² is +0.32, with z along the axis of Vzz. These counts move charge from anions to cations, so they compare only between sites with like neighbours, and to about 0.03 electron. A positive imbalance makes Vzz more positive, but uneven p orbitals, which aren't counted, often outweigh it.", "Where the asymmetry is near 1, Vzz's sign and axis say little.", "The remaining notes are on the crystal's structure and ground state.", "The crystal's relaxation moved far from the starting structure.", "The electrons with a U may settle in several states, and this is the lowest that a search found in this cell."]}, "run_times": {"this_property": ["r²SCAN+U+rVV10 single point with electric field gradients (60 atoms, 75 k-points, spin-polarised): 12 min on 16 vCPUs (Intel Xeon).", "r²SCAN+U+rVV10 single point (60 atoms, 75 k-points, spin-polarised): 15 min on 16 vCPUs (Intel Xeon).", "Together these used 7.3 vCPU-hours."]}}